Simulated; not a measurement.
{"series": "Monolayers with Re on the site of a cation beside N on the site of an anion", "what_changes": "the host", "about": "These values are gathered from the members' own records, and the series may have further members that aren't given here. A pair of members is compared in the methods that have both. The methods disagree on it if two put it in opposite orders, each by more than any stated margin, and it's otherwise too close to tell if one is within that margin. Signs are counted likewise. A percentage is null where the mean size is within the margin. Agreement between methods doesn't show that they're right.", "quantities": [{"quantity": "the neutral defect's formation energy, with every element from its own phase, in eV", "methods_and_checks": ["Plane-wave DFT, of single defects or pairs in free-standing monolayers, in cells of 72 to 252 sites at Γ, with no spin–orbit coupling. Each charge's lowest shape and spin was searched for, and charged cells are corrected to a lone defect. HSE06, r²SCAN+rVV10 and rev-vdW-DF2 are relaxed on their own lattices. The screened hybrid, whose exact exchange follows the sheet's screening, is a single point on HSE06's structure. X_Y is X on a site of Y, v a vacancy, ad an adatom and i an interstitial. The levels missed their lab check, by about 15% of the gap against 12 that were measured on substrates, and ordered those no better than chance. HSE06's type of doping was right in 24 of 26 cases. No formation energy was checked against a measurement."], "members": [{"member": "Re_Mo–N_S in MoS₂", "note": "Its reservoir is a metal that HSE06 suits poorly.", "HSE06": 2.76, "r²SCAN+rVV10": 2.55, "rev-vdW-DF2": 2.43}, {"member": "Re_W–N_Se in WSe₂", "note": "Its reservoir is a metal that HSE06 suits poorly.", "HSE06": 1.97, "r²SCAN+rVV10": 1.63, "rev-vdW-DF2": 1.5}, {"member": "Re_Mo–N_Se in MoSe₂", "note": "Its reservoir is a metal that HSE06 suits poorly.", "HSE06": 2.51, "r²SCAN+rVV10": 2.23, "rev-vdW-DF2": 2.03}, {"member": "Re_Mo–N_Te in MoTe₂", "note": "Its reservoir is a metal that HSE06 suits poorly.", "HSE06": 1.96, "r²SCAN+rVV10": 1.64, "rev-vdW-DF2": 1.43}], "agreement": {"margin": 0.1, "all methods": {"on_each_member's_sign": {"agree": 4, "disagree": 0}, "on_each_pair's_order": {"agree": 5, "disagree": 0, "too_close_to_tell": 1}}, "r²SCAN+rVV10 against HSE06": {"on_each_member's_sign": {"agree": 4, "disagree": 0}, "on_each_pair's_order": {"agree": 5, "disagree": 0, "too_close_to_tell": 1}, "mean_difference": -0.287, "mean_absolute_difference_as_percent_of_the_mean_size": 12.5, "mean_absolute_difference_in_changes_between_members_as_percent_of_their_mean_size": 14.6}, "rev-vdW-DF2 against HSE06": {"on_each_member's_sign": {"agree": 4, "disagree": 0}, "on_each_pair's_order": {"agree": 5, "disagree": 0, "too_close_to_tell": 1}, "mean_difference": -0.452, "mean_absolute_difference_as_percent_of_the_mean_size": 19.7, "mean_absolute_difference_in_changes_between_members_as_percent_of_their_mean_size": 20.7}}}, {"quantity": "the (+1/0) level, in eV above the middle of each method's own gap", "methods_and_checks": ["Plane-wave DFT, of single defects or pairs in free-standing monolayers, in cells of 72 to 252 sites at Γ, with no spin–orbit coupling. Each charge's lowest shape and spin was searched for, and charged cells are corrected to a lone defect. HSE06, r²SCAN+rVV10 and rev-vdW-DF2 are relaxed on their own lattices. The screened hybrid, whose exact exchange follows the sheet's screening, is a single point on HSE06's structure. X_Y is X on a site of Y, v a vacancy, ad an adatom and i an interstitial. The levels missed their lab check, by about 15% of the gap against 12 that were measured on substrates, and ordered those no better than chance. HSE06's type of doping was right in 24 of 26 cases. No formation energy was checked against a measurement."], "members": [{"member": "Re_Mo–N_S in MoS₂", "note": "HSE06's gap is 2.22 eV.", "HSE06": -0.95, "screened hybrid": -0.93, "r²SCAN+rVV10": -0.89, "rev-vdW-DF2": -0.93}, {"member": "Re_W–N_Se in WSe₂", "note": "HSE06's gap is 2.08 eV.", "HSE06": -1.08, "screened hybrid": -1.05, "r²SCAN+rVV10": -1.0, "rev-vdW-DF2": -1.02}, {"member": "Re_Mo–N_Se in MoSe₂", "note": "HSE06's gap is 1.98 eV.", "HSE06": -0.89, "screened hybrid": -0.87, "r²SCAN+rVV10": -0.83, "rev-vdW-DF2": -0.87}, {"member": "Re_Mo–N_Te in MoTe₂", "note": "HSE06's gap is 1.57 eV.", "HSE06": -0.67, "screened hybrid": -0.65, "r²SCAN+rVV10": -0.63, "rev-vdW-DF2": -0.65}], "agreement": {"margin": 0.1, "all methods": {"on_each_member's_sign": {"agree": 4, "disagree": 0}, "on_each_pair's_order": {"agree": 4, "disagree": 0, "too_close_to_tell": 2}}, "screened hybrid against HSE06": {"on_each_member's_sign": {"agree": 4, "disagree": 0}, "on_each_pair's_order": {"agree": 5, "disagree": 0, "too_close_to_tell": 1}, "mean_difference": 0.0225, "mean_absolute_difference_as_percent_of_the_mean_size": 2.5, "mean_absolute_difference_in_changes_between_members_as_percent_of_their_mean_size": 2.3}, "r²SCAN+rVV10 against HSE06": {"on_each_member's_sign": {"agree": 4, "disagree": 0}, "on_each_pair's_order": {"agree": 5, "disagree": 0, "too_close_to_tell": 1}, "mean_difference": 0.06, "mean_absolute_difference_as_percent_of_the_mean_size": 6.7, "mean_absolute_difference_in_changes_between_members_as_percent_of_their_mean_size": 9.3}, "rev-vdW-DF2 against HSE06": {"on_each_member's_sign": {"agree": 4, "disagree": 0}, "on_each_pair's_order": {"agree": 4, "disagree": 0, "too_close_to_tell": 2}, "mean_difference": 0.03, "mean_absolute_difference_as_percent_of_the_mean_size": 3.3, "mean_absolute_difference_in_changes_between_members_as_percent_of_their_mean_size": 9.3}}}, {"quantity": "the (0/-1) level, in eV above the middle of each method's own gap", "methods_and_checks": ["Plane-wave DFT, of single defects or pairs in free-standing monolayers, in cells of 72 to 252 sites at Γ, with no spin–orbit coupling. Each charge's lowest shape and spin was searched for, and charged cells are corrected to a lone defect. HSE06, r²SCAN+rVV10 and rev-vdW-DF2 are relaxed on their own lattices. The screened hybrid, whose exact exchange follows the sheet's screening, is a single point on HSE06's structure. X_Y is X on a site of Y, v a vacancy, ad an adatom and i an interstitial. The levels missed their lab check, by about 15% of the gap against 12 that were measured on substrates, and ordered those no better than chance. HSE06's type of doping was right in 24 of 26 cases. No formation energy was checked against a measurement."], "members": [{"member": "Re_Mo–N_S in MoS₂", "note": "HSE06's gap is 2.22 eV. The defect overlaps its images, so this value depends on the cell's size.", "HSE06": 1.25, "screened hybrid": 1.26}, {"member": "Re_W–N_Se in WSe₂", "note": "HSE06's gap is 2.08 eV.", "HSE06": 0.92, "screened hybrid": 0.94, "r²SCAN+rVV10": 0.91, "rev-vdW-DF2": 0.92}, {"member": "Re_Mo–N_Se in MoSe₂", "note": "HSE06's gap is 1.98 eV.", "HSE06": 0.97, "screened hybrid": 1.01, "r²SCAN+rVV10": 0.93, "rev-vdW-DF2": 0.93}, {"member": "Re_Mo–N_Te in MoTe₂", "note": "HSE06's gap is 1.57 eV.", "HSE06": 0.53, "screened hybrid": 0.61, "r²SCAN+rVV10": 0.57, "rev-vdW-DF2": 0.63}], "agreement": {"margin": 0.1, "all methods": {"on_each_member's_sign": {"agree": 4, "disagree": 0}, "on_each_pair's_order": {"agree": 5, "disagree": 0, "too_close_to_tell": 1}}, "screened hybrid against HSE06": {"on_each_member's_sign": {"agree": 4, "disagree": 0}, "on_each_pair's_order": {"agree": 5, "disagree": 0, "too_close_to_tell": 1}, "mean_difference": 0.0375, "mean_absolute_difference_as_percent_of_the_mean_size": 4.1, "mean_absolute_difference_in_changes_between_members_as_percent_of_their_mean_size": 10.4}, "r²SCAN+rVV10 against HSE06": {"on_each_member's_sign": {"agree": 3, "disagree": 0}, "on_each_pair's_order": {"agree": 2, "disagree": 0, "too_close_to_tell": 1}, "mean_difference": -0.00333, "mean_absolute_difference_as_percent_of_the_mean_size": 3.7, "mean_absolute_difference_in_changes_between_members_as_percent_of_their_mean_size": 18.2}, "rev-vdW-DF2 against HSE06": {"on_each_member's_sign": {"agree": 3, "disagree": 0}, "on_each_pair's_order": {"agree": 2, "disagree": 0, "too_close_to_tell": 1}, "mean_difference": 0.02, "mean_absolute_difference_as_percent_of_the_mean_size": 5.8, "mean_absolute_difference_in_changes_between_members_as_percent_of_their_mean_size": 31.8}}}]}